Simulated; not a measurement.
{"formula": "NaSr3TaO6", "space_group": "R-3c", "property": "Seebeck coefficient against doping and temperature", "of": {"carriers": "holes"}, "method": {"name": "Boltzmann equation at a constant relaxation time, on HSE06's bands with spin–orbit coupling, as our own script fitted them to its levels and r²SCAN's", "program": "The DFT code and BoltzTraP2 26.3.1", "known_error": "In our only tests with gaps over 1 eV in r²SCAN, on three oxides and TiCoSb, whose gaps reach 2.2 eV, it fell short of all 14 measured coefficients, typically by a third."}, "notes": ["BoltzTraP2 interpolated the bands from 95 k-points that symmetry leaves distinct, and misses further points near the edges by about 3 meV.", "Each mass is that of one parabolic band with as many holes and the same conductivity or Seebeck coefficient.", "The values without an axis are for grains of all orientations side by side.", "While one sign of carrier conducts, the coefficient depends on how the relaxation time changes with energy, and not on its length. The second set of values has scattering in proportion to the density of states, which in doped crystals missed measurements by more, nearly always falling short, and sometimes had the wrong sign.", "Doping only moves the Fermi level in the static crystal's bands, which is crude at 10²¹ per cm³. Phonon drag and polarons are left out, and whether the crystal can be so doped or so heated isn't calculated.", "The remaining notes are on the crystal's structure and ground state.", "In a wide-gap oxide of Ti, V, Nb, Ta, Mo or W, the gap in r²SCAN is typically 0 to 15% below the measured edge of absorption, by our tests."], "caution": "Some of these results are doubtful; see the notes after them.", "structure": {"cell": {"a": 9.789, "c": 11.582}, "sites": [["Na", "6a", 0, 0, 0.25], ["Sr", "18e", 0.3509, 0, 0.25], ["Ta", "6b", 0, 0, 0], ["O", "36f", 0.0257, 0.1789, 0.4006]], "relaxed_in": "r²SCAN", "starting_structure": "a calculated one from the Materials Project"}, "values": {"net_doping_per_cm3": [1e+18, 1e+19, 1e+20, 1e+21], "seebeck_coefficient_microvolt_per_K": {"300 K": [736, 538, 340, 150], "600 K": [813, 615, 417, 222], "900 K": [857, 659, 461, 264]}, "seebeck_coefficient_with_scattering_by_density_of_states_microvolt_per_K": {"300 K": [679, 481, 284, 100], "600 K": [768, 570, 372, 179], "900 K": [821, 623, 425, 230]}, "seebeck_coefficient_by_axis_microvolt_per_K": {"a": {"300 K": [740, 541, 344, 153], "600 K": [817, 618, 420, 225], "900 K": [860, 662, 464, 267]}, "c": {"300 K": [731, 532, 335, 145], "600 K": [807, 609, 411, 216], "900 K": [852, 654, 456, 260]}}, "conductivity_over_relaxation_time_1e18_per_ohm_m_s": {"300 K": [0.0067, 0.067, 0.66, 5.7], "600 K": [0.0039, 0.039, 0.39, 3.6], "900 K": [0.0028, 0.028, 0.28, 2.6]}, "conductivity_over_relaxation_time_by_axis_1e18_per_ohm_m_s": {"a": {"300 K": [0.0061, 0.061, 0.6, 5.2], "600 K": [0.0037, 0.037, 0.37, 3.4], "900 K": [0.0027, 0.027, 0.26, 2.5]}, "c": {"300 K": [0.0079, 0.079, 0.78, 6.5], "600 K": [0.0044, 0.044, 0.44, 4.0], "900 K": [0.0031, 0.031, 0.3, 2.9]}}, "fermi_level_below_the_valence_band_top_eV": {"300 K": [-0.17, -0.11, -0.04, 0.03], "600 K": [-0.39, -0.27, -0.15, -0.03], "900 K": [-0.64, -0.46, -0.28, -0.1]}, "conductivity_mass_in_electron_masses": {"300 K": [4.2, 4.2, 4.3, 5.0], "600 K": [7.2, 7.2, 7.2, 7.9], "900 K": [10, 10, 10, 11]}, "seebeck_mass_in_electron_masses": {"300 K": [6.5, 6.5, 6.5, 6.1], "600 K": [6.0, 6.0, 5.9, 5.8], "900 K": [5.6, 5.6, 5.6, 5.5]}, "highest_power_factor_over_relaxation_time_1e10_W_per_m_K2_s": {"300 K": 13, "600 K": 18, "900 K": 18}, "doping_at_that_power_factor_per_cm3": {"300 K": 7e+20, "600 K": 1e+21, "900 K": 1e+21}, "seebeck_coefficient_at_that_power_factor_microvolt_per_K": {"300 K": 184, "600 K": 222, "900 K": 264}, "gap_of_these_bands_eV": 5.46}, "ground_state": {"method": "r²SCAN", "program": "dft", "energy_above_hull_meV_per_atom": 0, "magnetic_order": "none"}, "notes_on_the_results": {"notes": ["The bands are r²SCAN's, corrected by a fit to HSE06's own levels at 36 k-points. Near the edges the fit misses a point that is left out of it by about 3 meV, on average.", "The bands have a gap of 5.46 eV, against a gap of 4.38 eV in r²SCAN with spin–orbit coupling.", "Within 0.3 eV of their top, the valence bands have maxima at the zone-boundary point k = (0.5, 0.5, 0) (3 valleys), at a point near k = (0, 0, 1.25) (2 valleys, 0.02 eV lower), at the zone-boundary point k = (0, 1, 0.5) (one valley, 0.04 eV lower), at a point near k = (0, 0, 0.9) (2 valleys, 0.09 eV lower) and further off at other points. Here k is in the reciprocal axes of the conventional cell. Valleys with a barrier of under 15 meV between them count as one.", "The highest power factor is sought among the dopings of 10¹⁷ to 10²¹ per cm³ that give the coefficient the carriers' own sign, and leave the Fermi level within 0.5 eV of the gap. At 600 and 900 K it is still rising at one of those limits."]}, "run_times": {"this_property": ["r²SCAN+SOC single point with band energies, 5 runs (22 atoms, 32 k-points): from 14 s (bands at 6 k-points) to 48 s (bands at 50 k-points) on 16 vCPUs (AMD EPYC), summing to 2.4 min.", "Gaussian-process model of a hybrid's correction to the bands, 3 runs: 2 s each on 4 vCPUs (Intel Xeon), summing to 6 s.", "HSE06+SOC single point with band energies, 5 runs (22 atoms, 3×3×3 k-mesh, bands at 6 k-points, light settings): 1.8 to 2.0 min each on 32 vCPUs (AMD EPYC), summing to 9.6 min.", "BoltzTraP2, band interpolation and Boltzmann transport (22 atoms, 23 bands, 95 irreducible k-points): 8 s on 4 vCPUs (AMD EPYC).", "BoltzTraP2, band interpolation and search for valleys (22 atoms, 23 bands, 95 irreducible k-points): 3 s on 4 vCPUs (AMD EPYC).", "Together these used 5.8 vCPU-hours."]}}